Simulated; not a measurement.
{"formula": "Ti3Se4", "space_group": "P6_3/m", "property": "a calculation that gave no result", "of": {"calculation": "a swap", "settings": {"elements": "electronegative"}}, "method": {"name": "a swap, for the crystal as relaxed in r²SCAN", "program": "dft"}, "notes": ["The remaining notes are on the crystal's structure and ground state.", "Without a U, r²SCAN can turn an insulating sulfide or selenide with moments into a metal, as r²SCAN did GaV₄S₈ in our tests, though most such metals had no gap in HSE06 either."], "caution": "The crystal's structure or ground state is in some doubt; see the notes after the results.", "structure": {"cell": {"a": 9.889, "c": 3.606}, "sites": [["Ti", "6h", 0.4881, 0.1278, 0.25], ["Se", "2c", "1/3", "2/3", 0.25], ["Se", "6h", 0.3506, 0.3018, 0.25]], "relaxed_in": "r²SCAN", "starting_structure": "a calculated one from the Materials Project"}, "ground_state": {"method": "r²SCAN", "program": "dft", "energy_above_hull_meV_per_atom": 0, "magnetic_order": "ferrimagnetic", "kind_of_order_is_decided_in_this_method": false}, "notes_on_the_results": {"notes": ["It was stopped before it finished.", "The remaining notes are on the crystal's structure and ground state.", "Only some starts reach its moments, and DFT often gives such a metal moments that the real one lacks, so this one's may not be real.", "In its magnetic order, a distortion strains the crystal by up to 0.3% and shifts atoms by up to 0.02 Å, which is averaged out in the structure that is given."]}, "run_times": {"this_calculation": ["The learned potential PET-OMat, relaxations of a supercell with an antisite pair, 2 runs (56 atoms): 60 s (20 defect positions) and 88 s (9 defect positions) on 16 vCPUs (AMD EPYC).", "r²SCAN relaxation in a fixed cell, with its SCF unconverged, 17 runs (56 atoms, 16 k-points, spin-polarised): from 13 min to 1.7 h (12 steps) on 16 vCPUs, summing to 10 h.", "r²SCAN relaxation in a fixed cell, 23 runs (56 atoms, 16 k-points, spin-polarised): from 13 min (5 steps) to 2.1 h (20 steps) on 16 vCPUs, summing to 20 h.", "r²SCAN relaxation in a fixed cell, 8 runs (56 atoms, 16 k-points, spin-polarised): from 2.2 h (9 steps) to 3.8 h (10 steps) on 32 vCPUs (AMD EPYC), summing to 23 h.", "r²SCAN single point, 26 runs (spin-polarised): from 28 s (14 atoms, 64 k-points) to 14 min (56 atoms, 16 k-points) on 16 vCPUs, summing to 3.6 h.", "r²SCAN single point, 11 runs (56 atoms, spin-polarised): from 20 min (16 k-points) to 80 min (126 k-points) on 32 vCPUs, summing to 8.8 h.", "r²SCAN relaxation in a fixed cell, unfinished, 6 runs (56 atoms, 16 k-points, spin-polarised): 5.0 h each on 32 vCPUs (AMD EPYC), summing to 30 h.", "r²SCAN single point, with its SCF unconverged, 5 runs (56 atoms, 16 k-points, spin-polarised): 16 to 57 min each on 16 vCPUs, summing to 2.3 h.", "Together these used 2546 vCPU-hours."]}}